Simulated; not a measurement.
{"formula": "Y3Ni3Ga", "space_group": "Cmcm", "property": "Bader charges", "method": {"name": "r²SCAN, with Bader's analysis of the density", "program": "our DFT code", "known_error": "In our tests on over 100 crystals, our DFT code's and VASP's mean charges of an element differed by 0.01 e in the median, and by about 0.3 e at most, in perchlorates, where our DFT code's match a calculation with all the electrons."}, "notes": ["Sites are numbered by element in the order of the structure's list, and are given only where an element's atoms differ by 0.05 e or more.", "A Bader charge is not an oxidation state: in a salt it's usually smaller, and in an alloy it also counts how the atoms share the space.", "Our own script averages the atoms' charges, and gives any maximum of the density on a bond between two like atoms of a non-metal or metalloid to those atoms.", "Electrons between the atoms, as in an electride, count as an atom's unless the density has a maximum there."], "structure": {"cell": {"a": 4.097, "b": 9.845, "c": 13.116}, "sites": [["Y", "4c", 0, 0.0026, 0.25], ["Y", "8f", 0, 0.2866, 0.1035], ["Ni", "4c", 0, 0.7023, 0.25], ["Ni", "8f", 0, 0.4238, 0.5888], ["Ga", "4a", 0, 0, 0]], "relaxed_in": "r²SCAN", "starting_structure": "a calculated one from the Alexandria database"}, "values": {"mean_charges_e": {"Y": 1.49, "Ni": -1.25, "Ga": -0.71}, "charges_of_unlike_sites_e": {"Ni1": -1.55, "Ni2": -1.11}, "mean_basin_volumes_Å3": {"Y": 16.6, "Ni": 20.5, "Ga": 21.0}}, "ground_state": {"method": "r²SCAN", "program": "our DFT code", "energy_above_hull_meV_per_atom": 10, "magnetic_order": "none"}, "run_times": {"this_property": ["Our DFT code, r²SCAN single point with Bader charges (14 atoms, 384 k-points): 38 s on 16 vCPUs (AMD EPYC)."]}}